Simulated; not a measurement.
{"material": "amorphous Si₉₁B₉ oxide", "family": "silicate glasses and oxynitrides", "design": {"base": "Si", "second": "B", "second_percent": 9, "third": null, "third_percent": 0, "fourth": null, "fourth_percent": 0, "nitrogen": 0}, "nominal_atomic_percent": {"B": 3.05, "O": 66.16, "Si": 30.8}, "method": "One cell of this glass, which learned potentials quenched from the melt and DFT then relaxed. One cell's values scatter about the glass's. Springs kept the hot anions from pairing. So fast a quench leaves more disorder than a real glass has, and the composition may really crystallise or unmix. VASP then calculated the cells in r²SCAN+rVV10 at one k-point, without spin. A cell counts as relaxed if no force is over 0.15 eV/Å. A learned potential proposes how the ions follow a strain or a field, and directions in which it slides are pinned. That can leave one cell's modulus a fifth too high. The moduli are Voigt's averages, an upper bound. Neighbours are counted within 1.32 times the cation's usual distance to its three nearest anions, and their means are over the cations. The mean bond length averages each kind of bond's median. The formation energy is from the elements' crystals and molecules, whose runs had their own cutoff and k-meshes, with no correction. The electrons' responses are plain r²SCAN's. The spectrum is of independent electrons on a finer mesh, with the empty bands raised by HSE06's shift. Tauc's line is fitted where α is 30,000 to 200,000 per cm, and no gap is given where it ends well below the cells' lowest transitions. The index is at 633 nm, from ε∞ in a finite field, with that spectrum's dispersion.", "check_against_measurements": {"summary": "Against measurements on dense films and bulk glasses of oxides and oxynitrides, this method's mean error, and its root-mean-square error in a change, were: density 1% low and 5% (45 cases); Young's modulus 18% low and 21% (29 cases); index 1% high and 3% (34 cases); dielectric constant κ 3% low and 37% (76 cases); Tauc gap 13% low and 23% (31 cases, and 1 with no value). Over amorphous materials of all sorts, they were 1% high and 2% for 50 bond lengths, and 1% high and 13% for 53 coordination numbers. No formation energy or thermal conductivity was compared.", "properties": {"density": {"bar": "met", "least_change_taken_as_resolved": "12%"}, "Young's modulus": {"bar": "missed, with an error in a change of 21% (23% among films), against a bar of 11% and 64% for predicting no change", "least_change_taken_as_resolved": "26%"}, "refractive index": {"bar": "missed, with an error in a change of 4.1% among films, against a bar of 3.5% and 19% for predicting no change", "least_change_taken_as_resolved": "7%"}, "dielectric constant κ": {"bar": "missed, with an error in a change of 37% (45% among films), against a bar of 15% and 90% for predicting no change", "least_change_taken_as_resolved": "57%"}, "Tauc gap": {"bar": "missed, with an error in a change of 23%, against a bar of 9% and 39% for predicting no change", "least_change_taken_as_resolved": "26%"}, "mean bond length": {"bar": "missed, with an error in a change of 2.7% among films, against a bar of 2% and 22% for predicting no change", "least_change_taken_as_resolved": "4%"}, "mean coordination number": {"bar": "missed, with an error in a change of 13% (15% among films), against a bar of 10% and 69% for predicting no change", "least_change_taken_as_resolved": "17%"}}}, "atoms_in_the_cell": {"B": 2, "O": 65, "Si": 31}, "density_g_per_cm3": 2.188, "youngs_modulus_gpa": 64.164, "mean_coordination": 3.97, "mean_bond_length_angstrom": 1.61, "formation_energy_ev_per_atom": -2.934, "static_dielectric_constant": 3.77, "refractive_index": 1.46, "tauc_gap_ev": 8.094, "bulk_modulus_gpa": 38.094, "shear_modulus_gpa": 26.313, "electronic_dielectric_constant": 2.11, "hse06_gap_between_levels_at_gamma_ev": 6.127, "failures": [], "structure_from_the_learned_potential": {"cubic_cell_side_angstrom": 11.381, "positions_angstrom": {"B": [[2.084, 7.785, 5.125], [9.638, 3.09, 0.986]], "O": [[1.435, 0.3, 5.003], [6.347, 8.453, 0.018], [7.389, 6.372, 1.501], [7.484, 0.018, 8.749], [7.273, 4.412, 3.163], [3.894, 0.838, 4.229], [0.093, 0.008, 1.849], [6.782, 0.434, 6.23], [10.865, 10.202, 5.282], [1.078, 6.884, 5.329], [2.347, 8.401, 9.814], [4.983, 5.521, 3.863], [10.487, 8.923, 1.961], [6.509, 4.013, 5.553], [5.369, 8.063, 3.215], [1.941, 9.077, 5.621], [7.722, 8.798, 2.169], [1.85, 1.317, 11.115], [9.061, 10.969, 2.689], [8.364, 9.701, 6.295], [2.706, 3.615, 8.449], [1.319, 9.25, 0.649], [9.649, 2.026, 1.848], [5.472, 7.147, 5.753], [2.468, 2.723, 4.107], [3.861, 7.831, 7.736], [9.236, 8.566, 4.212], [7.784, 3.22, 10.051], [9.023, 4.272, 1.305], [10.198, 3.006, 11.135], [3.231, 5.932, 9.472], [1.261, 9.611, 3.289], [3.187, 7.395, 4.447], [6.438, 7.437, 8.175], [0.959, 1.584, 8.654], [2.976, 0.042, 9.097], [1.326, 6.992, 7.886], [5.206, 0.982, 8.313], [5.633, 10.268, 1.678], [5.168, 4.097, 9.59], [10.03, 3.714, 8.649], [7.133, 5.76, 10.054], [9.177, 9.782, 9.498], [10.733, 5.557, 6.876], [7.676, 5.195, 7.555], [7.207, 2.55, 7.584], [8.967, 7.193, 8.859], [11.153, 8.137, 10.085], [9.386, 1.23, 9.405], [3.433, 2.038, 1.722], [4.435, 1.527, 10.753], [0.507, 3.274, 6.806], [2.715, 1.842, 6.617], [5.146, 3.004, 3.46], [9.654, 11.355, 0.055], [3.038, 3.729, 11.054], [5.726, 9.498, 6.702], [10.469, 8.064, 6.639], [9.183, 3.582, 6.184], [0.697, 10.573, 9.869], [6.669, 10.102, 4.245], [7.354, 10.965, 11.169], [8.937, 7.874, 11.355], [6.411, 4.162, 0.618], [4.948, 10.399, 10.348]], "Si": [[8.612, 11.245, 10.038], [9.926, 0.449, 1.535], [7.58, 7.75, 0.761], [6.068, 10.085, 0.072], [2.588, 1.396, 5.088], [4.462, 0.379, 9.596], [9.204, 9.366, 2.815], [9.731, 9.118, 5.674], [7.642, 3.816, 6.691], [1.566, 0.532, 9.713], [5.96, 4.242, 4.062], [4.742, 7.037, 4.322], [5.352, 7.985, 7.134], [6.891, 10.263, 5.87], [6.585, 4.253, 10.38], [7.533, 4.766, 1.634], [1.722, 2.6, 7.647], [7.58, 6.394, 8.625], [6.734, 1.008, 7.762], [3.545, 4.349, 9.631], [1.034, 10.157, 4.806], [1.029, 9.091, 10.436], [0.486, 9.819, 1.892], [9.344, 2.774, 9.768], [10.465, 3.992, 7.115], [2.693, 7.268, 8.72], [3.169, 2.175, 0.15], [6.211, 9.386, 2.894], [0.211, 6.884, 6.715], [9.555, 8.296, 9.902], [3.79, 2.191, 3.266]]}}, "structure_relaxed_by_dft": {"cubic_cell_side_angstrom": 11.361, "positions_angstrom": {"B": [[2.084, 7.774, 5.127], [9.631, 3.095, 0.982]], "O": [[1.423, 0.307, 5.023], [6.33, 8.429, 0.006], [7.371, 6.361, 1.509], [7.479, 0.025, 8.72], [7.272, 4.398, 3.164], [3.887, 0.819, 4.23], [0.095, 0.02, 1.854], [6.764, 0.449, 6.204], [10.831, 10.182, 5.241], [1.079, 6.867, 5.325], [2.356, 8.408, 9.786], [4.972, 5.503, 3.851], [10.477, 8.911, 1.967], [6.487, 4.006, 5.549], [5.371, 8.035, 3.191], [1.929, 9.066, 5.63], [7.707, 8.789, 2.155], [1.838, 1.316, 11.093], [9.041, 10.951, 2.699], [8.338, 9.686, 6.284], [2.699, 3.612, 8.451], [1.33, 9.251, 0.646], [9.628, 2.031, 1.849], [5.494, 7.139, 5.733], [2.471, 2.719, 4.108], [3.854, 7.801, 7.702], [9.197, 8.536, 4.206], [7.778, 3.2, 10.039], [9.011, 4.279, 1.288], [10.201, 3.003, 11.111], [3.229, 5.929, 9.469], [1.279, 9.607, 3.288], [3.197, 7.398, 4.456], [6.434, 7.431, 8.164], [0.938, 1.596, 8.634], [2.954, 0.055, 9.066], [1.322, 6.976, 7.882], [5.193, 0.981, 8.289], [5.611, 10.248, 1.663], [5.162, 4.082, 9.572], [10.012, 3.702, 8.621], [7.124, 5.742, 10.043], [9.157, 9.754, 9.482], [10.698, 5.554, 6.867], [7.666, 5.187, 7.54], [7.198, 2.553, 7.577], [8.964, 7.166, 8.847], [11.143, 8.117, 10.075], [9.388, 1.217, 9.392], [3.424, 2.008, 1.725], [4.423, 1.519, 10.73], [0.517, 3.285, 6.781], [2.725, 1.847, 6.619], [5.145, 2.984, 3.454], [9.624, 11.325, 0.069], [3.038, 3.727, 11.055], [5.7, 9.496, 6.694], [10.452, 8.061, 6.634], [9.166, 3.573, 6.155], [0.678, 10.558, 9.846], [6.651, 10.081, 4.234], [7.328, 10.947, 11.137], [8.925, 7.855, 11.343], [6.395, 4.143, 0.625], [4.923, 10.37, 10.315]], "Si": [[8.599, 11.219, 10.018], [9.904, 0.453, 1.544], [7.562, 7.732, 0.759], [6.046, 10.061, 0.058], [2.586, 1.392, 5.092], [4.444, 0.375, 9.568], [9.186, 9.346, 2.814], [9.703, 9.102, 5.662], [7.628, 3.811, 6.675], [1.544, 0.539, 9.689], [5.952, 4.228, 4.053], [4.743, 7.023, 4.31], [5.349, 7.973, 7.117], [6.869, 10.254, 5.857], [6.577, 4.233, 10.366], [7.522, 4.757, 1.633], [1.72, 2.606, 7.636], [7.57, 6.381, 8.614], [6.72, 1.013, 7.74], [3.541, 4.347, 9.629], [1.031, 10.143, 4.806], [1.032, 9.08, 10.416], [0.495, 9.81, 1.895], [9.341, 2.764, 9.75], [10.445, 3.987, 7.09], [2.693, 7.26, 8.703], [3.16, 2.167, 0.157], [6.196, 9.369, 2.881], [0.208, 6.874, 6.708], [9.546, 8.271, 9.89], [3.788, 2.174, 3.265]]}}, "run_times": ["melt and quench on the learned potential PET-MAD-S 1.6 (with VASP's single points, to correct its pressure), 6 runs (98 to 103 atoms): 5,061 to 5,842 s each on 4 vCPUs (AMD EPYC).", "r²SCAN+rVV10 relaxation in VASP, 6 runs (98 to 103 atoms): 313 to 524 s each on 16 vCPUs (AMD EPYC).", "r²SCAN response to a field in VASP, 4 runs (98 to 103 atoms): 1,167 to 2,490 s each on 16 vCPUs (AMD EPYC).", "r²SCAN response to a field in VASP (again, by damped steps, as the Born charges had missed their sum rule), 3 runs (98 to 103 atoms): 1,709 to 2,209 s each on 16 vCPUs (AMD EPYC).", "r²SCAN+rVV10 force constants in VASP, 4 runs (98 to 103 atoms): 345 to 675 s each on 16 vCPUs (AMD EPYC, Intel Xeon).", "r²SCAN+rVV10 elastic constants in VASP, 6 runs (98 to 103 atoms): 654 to 1,177 s each on 16 vCPUs (AMD EPYC).", "HSE06 levels in VASP, 4 runs (98 to 103 atoms): 109 to 163 s each on 16 vCPUs (AMD EPYC, Intel Xeon).", "r²SCAN optical spectrum in VASP, 4 runs (98 to 103 atoms): 344 to 660 s each on 16 vCPUs (AMD EPYC, Intel Xeon)."]}